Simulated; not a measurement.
{"material": "amorphous Ge₉Se₉₁", "family": "selector and phase-change alloys", "design": {"base": "Se", "second": "Ge", "second_percent": 9, "third": null, "third_percent": 0, "fourth": null, "fourth_percent": 0}, "nominal_atomic_percent": {"Ge": 9.0, "Se": 91.0}, "method": "One cell of this glass, which learned potentials quenched from the melt and DFT then relaxed. One cell's values scatter about the glass's. The melts were cooled under a load, which was chosen to bring six trial glasses near their measured densities. So fast a quench leaves more disorder than a real glass has, and the composition may really crystallise or unmix. VASP then calculated the cells in r²SCAN+rVV10 at one k-point, without spin. A cell counts as relaxed if no force is over 0.15 eV/Å. A learned potential proposes how the ions follow a strain or a field, and directions in which it slides are pinned. That can leave one cell's modulus a fifth too high. The moduli are Voigt's averages, an upper bound. Neighbours are counted within 0.4 Å of the sum of their covalent radii but not across four-membered rings, and their means are over the atoms. The mean bond length averages each kind of bond's median. The formation energy is from the elements' crystals and molecules, whose runs had their own cutoff and k-meshes, with no correction. The electrons' responses are plain r²SCAN's. The spectrum is of independent electrons on a finer mesh, with the empty bands raised by HSE06's shift. Tauc's line is fitted where α is 100,000 to 400,000 per cm. The index is at 1550 nm, from that spectrum alone. The index leaves out the defects' absorption, below the Tauc gap or under 0.25 eV in r²SCAN. A nearly gapless cell's index can be a fifth from the others'.", "check_against_measurements": {"summary": "Against measurements on chalcogenide films and glasses, this method's mean error, and its root-mean-square error in a change, were: density 3% low and 4% (32 cases, and 1 with no value); Young's modulus 14% low and 20% (32 cases); index 7% high and 11% (18 cases); dielectric constant κ 4% high and 24% (8 cases, and 2 with no value); Tauc gap 22% low and 29% (27 cases). Over amorphous materials of all sorts, they were 1% high and 2% for 50 bond lengths, and 1% high and 13% for 53 coordination numbers. Between like materials the Tauc gap did no better than predicting no change. There were too few cases to judge dielectric constant κ. No formation energy or thermal conductivity was compared.", "properties": {"density": {"bar": "met", "least_change_taken_as_resolved": "10%"}, "Young's modulus": {"bar": "missed, with an error in a change of 20%, against a bar of 13% and 44% for predicting no change", "least_change_taken_as_resolved": "22%"}, "refractive index": {"bar": "missed, with an error in a change of 11%, against a bar of 3.5% and 22% for predicting no change", "least_change_taken_as_resolved": "13%"}, "mean bond length": {"bar": "missed, with an error in a change of 2.7% among films, against a bar of 2% and 22% for predicting no change", "least_change_taken_as_resolved": "4%"}, "mean coordination number": {"bar": "missed, with an error in a change of 13% (15% among films), against a bar of 10% and 69% for predicting no change", "least_change_taken_as_resolved": "17%"}}, "failed": {"Tauc gap, between like materials": "an error in a change of 29%, against a bar of 9% and 24% for predicting no change"}}, "atoms_in_the_cell": {"Ge": 9, "Se": 91}, "density_g_per_cm3": 4.154, "youngs_modulus_gpa": 10.692, "mean_coordination": 2.18, "mean_bond_length_angstrom": 2.37, "formation_energy_ev_per_atom": 0.009, "static_dielectric_constant": 7.749, "refractive_index": 2.549, "tauc_gap_ev": 1.607, "bulk_modulus_gpa": 9.393, "shear_modulus_gpa": 4.08, "electronic_dielectric_constant": 6.408, "hse06_gap_between_levels_at_gamma_ev": 1.915, "failures": [], "structure_from_the_learned_potential": {"cubic_cell_side_angstrom": 14.506, "positions_angstrom": {"Ge": [[13.22, 6.888, 7.984], [14.492, 9.495, 9.78], [5.527, 12.607, 8.985], [3.312, 2.225, 4.273], [5.746, 3.041, 6.669], [8.674, 9.728, 13.662], [1.888, 8.477, 1.054], [0.396, 12.674, 2.823], [6.054, 9.253, 8.418]], "Se": [[9.203, 12.131, 8.779], [13.646, 2.74, 0.65], [7.585, 13.788, 8.603], [5.129, 2.328, 1.046], [3.039, 6.146, 5.723], [8.011, 7.894, 8.23], [10.037, 13.439, 4.843], [0.734, 12.62, 8.831], [6.222, 13.699, 12.765], [2.391, 2.162, 6.489], [10.769, 1.298, 13.717], [5.264, 4.869, 8.074], [11.196, 8.592, 2.555], [13.485, 13.405, 6.131], [10.725, 2.992, 3.573], [6.068, 14.277, 4.47], [11.618, 8.587, 8.256], [8.517, 3.644, 8.777], [3.955, 13.11, 12.262], [7.636, 1.232, 3.451], [14.321, 10.392, 3.289], [10.794, 0.445, 11.489], [14.098, 1.631, 10.624], [10.686, 5.251, 6.533], [0.5, 7.21, 9.551], [3.989, 8.063, 8.791], [2.989, 9.967, 14.011], [11.59, 9.365, 4.75], [5.999, 7.428, 2.025], [9.631, 9.603, 11.491], [11.931, 4.723, 4.618], [0.047, 7.059, 13.13], [0.862, 12.318, 13.945], [9.745, 11.409, 0.482], [11.701, 10.214, 0.904], [0.961, 5.13, 6.295], [7.921, 8.653, 2.582], [6.359, 3.642, 9.79], [6.447, 12.374, 0.18], [7.567, 2.816, 12.927], [2.253, 12.813, 1.363], [12.414, 4.744, 0.978], [10.033, 6.538, 12.616], [4.717, 10.474, 2.95], [14.035, 6.914, 5.747], [8.487, 0.978, 14.042], [9.793, 11.918, 11.055], [3.42, 1.935, 12.298], [4.343, 1.218, 7.352], [8.026, 2.393, 6.816], [8.084, 5.757, 11.485], [8.213, 8.188, 5.894], [6.026, 10.706, 10.289], [1.904, 9.292, 3.312], [4.023, 14.082, 10.137], [0.061, 3.975, 10.878], [9.522, 10.13, 5.487], [2.982, 2.475, 0.028], [6.362, 10.183, 13.855], [4.014, 0.072, 3.384], [11.658, 0.354, 5.816], [2.056, 4.054, 9.664], [11.806, 2.012, 10.125], [13.012, 9.616, 11.622], [6.088, 10.447, 6.37], [7.04, 10.883, 3.018], [9.061, 7.511, 0.029], [14.452, 2.057, 2.71], [6.504, 3.998, 0.182], [12.196, 4.77, 8.3], [2.93, 8.237, 6.721], [10.246, 4.052, 1.519], [13.225, 13.22, 10.068], [14.01, 14.229, 14.231], [5.282, 3.554, 4.404], [4.736, 8.262, 3.806], [13.253, 10.269, 7.901], [1.876, 3.504, 2.914], [12.96, 13.653, 1.754], [4.39, 11.969, 6.997], [3.674, 4.092, 11.363], [2.989, 6.351, 0.752], [3.315, 8.41, 12.271], [5.004, 6.999, 13.028], [14.089, 8.097, 0.669], [6.72, 7.624, 11.374], [1.818, 10.974, 10.08], [0.873, 13.895, 4.827], [13.264, 11.929, 12.052], [1.249, 5.244, 14.031], [9.344, 14.277, 2.76]]}}, "structure_relaxed_by_dft": {"cubic_cell_side_angstrom": 14.634, "positions_angstrom": {"Ge": [[13.314, 7.45, 8.568], [0.474, 10.244, 9.49], [6.655, 12.85, 9.086], [2.916, 2.424, 4.199], [5.081, 2.751, 6.93], [8.983, 9.547, 14.007], [1.67, 8.442, 0.601], [0.156, 12.329, 2.303], [6.134, 9.312, 8.499]], "Se": [[10.422, 12.341, 9.679], [12.842, 2.518, 2.115], [8.798, 13.942, 9.213], [5.132, 2.384, 0.944], [2.838, 6.069, 6.119], [7.754, 7.575, 8.341], [9.508, 13.079, 4.302], [1.293, 12.715, 7.282], [6.312, 13.488, 13.087], [1.68, 2.124, 6.223], [11.145, 1.883, 13.605], [5.057, 4.753, 8.219], [11.224, 8.371, 2.96], [13.166, 13.161, 5.417], [10.301, 3.347, 4.817], [5.547, 14.559, 4.175], [11.833, 9.293, 8.706], [8.173, 3.168, 8.642], [4.307, 13.144, 11.787], [7.325, 1.265, 3.339], [14.258, 10.169, 3.212], [12.086, 0.456, 12.001], [14.496, 2.3, 9.865], [10.53, 5.997, 7.506], [0.519, 7.924, 10.008], [3.983, 8.316, 9.018], [3.216, 9.857, 14.042], [11.421, 9.093, 5.179], [5.961, 7.019, 1.858], [10.411, 9.65, 12.093], [11.558, 5.229, 5.542], [14.178, 6.547, 13.199], [2.161, 13.514, 14.193], [9.575, 11.2, 1.006], [11.644, 10.275, 1.617], [0.622, 5.329, 6.736], [7.804, 8.223, 2.641], [6.312, 3.757, 9.968], [6.281, 11.976, 0.199], [7.416, 2.322, 12.699], [2.408, 12.13, 1.495], [11.521, 4.329, 1.505], [10.371, 6.504, 12.792], [4.527, 9.868, 3.082], [14.047, 7.279, 6.28], [8.969, 1.024, 13.873], [10.504, 12.037, 12.01], [3.23, 1.936, 12.427], [3.436, 1.097, 7.41], [7.081, 1.491, 7.376], [8.462, 5.72, 11.606], [7.995, 7.797, 5.989], [6.759, 10.802, 10.251], [1.587, 8.895, 2.988], [5.202, 14.498, 10.118], [0.057, 4.508, 10.889], [9.251, 9.776, 5.72], [2.954, 2.641, 14.631], [6.637, 9.867, 13.808], [3.559, 0.417, 3.018], [11.136, 14.323, 5.462], [2.19, 4.603, 9.889], [12.255, 1.733, 10.015], [14.488, 11.338, 11.502], [6.212, 10.417, 6.394], [6.851, 10.406, 2.959], [9.374, 7.28, 0.153], [14.079, 3.458, 3.919], [6.519, 3.804, 14.301], [12.189, 5.435, 9.124], [3.005, 8.245, 6.856], [9.476, 4.026, 2.769], [14.485, 13.993, 8.852], [0.356, 0.198, 0.234], [4.949, 3.566, 4.69], [4.641, 7.617, 3.718], [13.501, 10.689, 7.766], [1.561, 4.023, 3.026], [13.408, 13.089, 0.492], [5.414, 12.528, 7.074], [3.651, 4.167, 11.669], [2.532, 6.224, 0.343], [3.549, 8.454, 12.164], [5.156, 6.838, 12.639], [14.048, 8.563, 14.443], [7.167, 7.664, 11.49], [2.49, 11.262, 8.642], [0.141, 14.072, 3.942], [0.792, 13.439, 10.876], [0.394, 5.196, 0.252], [8.826, 14.329, 2.433]]}}, "run_times": ["melt and quench on a learned NEP in LAMMPS, and an anneal on PET-MAD-S 1.6, 6 runs (100 atoms): 666 to 1,115 s each on 4 vCPUs (AMD EPYC, Intel Xeon).", "r²SCAN+rVV10 relaxation in VASP, 6 runs (100 atoms): 445 to 2,414 s each on 16 vCPUs (AMD EPYC, Intel Xeon).", "r²SCAN response to a field in VASP, 4 runs (100 atoms): 1,702 to 2,681 s each on 16 vCPUs (AMD EPYC).", "r²SCAN+rVV10 force constants in VASP, 4 runs (100 atoms): 640 to 762 s each on 16 vCPUs (AMD EPYC).", "r²SCAN+rVV10 elastic constants in VASP, 6 runs (100 atoms): 653 to 1,167 s each on 16 vCPUs (AMD EPYC, Intel Xeon).", "HSE06 levels in VASP, 4 runs (100 atoms): 159 to 277 s each on 16 vCPUs (AMD EPYC).", "r²SCAN optical spectrum in VASP, 4 runs (100 atoms): 412 to 690 s each on 16 vCPUs (AMD EPYC, Intel Xeon)."]}